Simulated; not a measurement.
{"formula": "CaBe2Ge2", "space_group": "P4/nmm", "property": "phonon-limited electrical resistivity", "method": {"name": "Harmonic phonons and their coupling to the electrons by linear response in r²SCAN, without spin–orbit coupling, and then the Boltzmann equation, whose result our own script scales to the converged plasma energy", "program": "dft", "known_error": "In our tests it gave 0.35 to 1.6 times the measured resistivities of 37 compounds, and typically 0.85 times."}, "notes": ["The mesh of phonons stands for a supercell 11 Å wide. The electrons' smearing of 0.4 eV, with which the phonons were calculated, can hide a weak charge-density wave. For the sums over the Fermi surface, the phonons and their coupling were interpolated onto a much denser mesh.", "The resistivity that is given without an axis is the inverse of the conductivity's mean over directions, the mean free path is a mean too, and the plasma energy a root mean square.", "In our tests on 20 superconductors, λ in r²SCAN was typically 1.5 times the value inferred from experiment."], "caution": "Some of these results are doubtful; see the notes after them.", "structure": {"origin_choice": 2, "cell": {"a": 4.01, "c": 9.846}, "sites": [["Ca", "2c", 0.25, 0.25, 0.2453], ["Be", "2a", 0.75, 0.25, 0], ["Be", "2c", 0.25, 0.25, 0.6352], ["Ge", "2b", 0.75, 0.25, 0.5], ["Ge", "2c", 0.25, 0.25, 0.8677]], "relaxed_in": "r²SCAN", "starting_structure": "a measured one from the Crystallography Open Database"}, "values": {"resistivity_300K_microohm_cm": 12, "resistivity_by_axis_300K_microohm_cm": {"a": 8.4, "c": 76}, "resistivity_rise_300K_percent_per_K": 0.4, "resistivity_77K_microohm_cm": 1.5, "resistivity_of_8nm_wire_along_best_of_three_axes_300K_microohm_cm": 28, "current_weighted_mean_free_path_300K_nm": 18, "drude_lifetime_300K_fs": 14, "electronic_thermal_conductivity_by_wiedemann_franz_300K_W_per_m_K": 61, "plasma_energy_eV": 5.4, "plasma_energy_by_axis_eV": {"a": 6.5, "c": 1.9}, "root_mean_square_fermi_speed_1e6_m_per_s": 1.16, "states_of_both_spins_at_fermi_level_per_eV_per_atom": 0.13, "electron_phonon_coupling_lambda": 0.27, "transport_electron_phonon_coupling": 0.33, "phonon_energy_below_which_half_of_the_transport_coupling_lies_meV": 19, "phonon_energy_below_which_half_of_the_resistivity_at_77K_lies_meV": 17}, "ground_state": {"method": "r²SCAN", "program": "dft", "energy_above_hull_meV_per_atom": 28, "magnetic_order": "none"}, "notes_on_the_results": {"notes": ["In μΩ cm, the resistivity is 1207 times the transport coupling, λ_tr, over the square of the plasma energy in eV, times 0.90 for how fully 300 K excites the phonons, and times 0.95 for the rest: the current favours the states that scatter least, and the bands change within kT of the Fermi level. The rise with temperature and the value at 77 K are by Ziman's formula, which at 77 K lay 10 to 80% above the full Boltzmann equation in our tests.", "The wire is a square one along a, the best of three directions at right angles, whose walls scatter every electron diffusely. Wires in other directions may differ: in our two tests on cubic metals, they gave up to 7% more in NiAl, and about twice as much in ReO₃.", "The mean free path isn't scaled to the converged plasma energy, and its convergence with the mesh for the Fermi surface wasn't checked. With an eighth of the points on the mesh for the Fermi surface, the resistivity comes out within 1%, and the wire's differs by under 1%. The full mesh's density of states is within 3% of the converged one. The phonons' own mesh wasn't refined. At q = (0, 0, 0.5), q = (0.5, 0, 0.5) and q = (0.5, 0.5, 0.5) in the reciprocal axes of the cell that is given, where a distortion would double the primitive cell, the phonons are merely interpolated, so an instability there could be missed."]}, "run_times": {"this_property": ["r²SCAN single point, 2 runs (10 atoms): 6 s (64 k-points) and 14 s (576 k-points) on 4 vCPUs (Intel Xeon).", "r²SCAN relaxation (10 atoms, 256 k-points, 5 steps): 9 s on 16 vCPUs (Intel Xeon).", "r²SCAN DFPT electron–phonon coupling with its ground state, Boltzmann resistivity and Eliashberg equations (10 atoms, 216 k-points, 8-point q-mesh, 4,096-point fine k- and q-mesh): 20 min on 60 vCPUs (Intel Xeon).", "Together these used 20 vCPU-hours."]}}